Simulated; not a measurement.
{"material": "A free film of wurtzite (P6₃mc) GaN with (0001) faces, 7 layers of cations thick, in a 2×2 cell, at its crystal's own lattice, with 3 × (OH⁻ added on the polarisation's positive face and H⁺ added on its negative one) in the cell, doped with 1 × (1 In for Ga) in the cell", "series": ["A free film of wurtzite (P6₃mc) GaN with (0001) faces, 7 layers of cations thick, in a 2×2 cell, at its crystal's own lattice, with 3 × (OH⁻ added on the polarisation's positive face and H⁺ added on its negative one) in the cell, doped with 1 × (a dopant's neutral group) in the cell. What changes is the dopant.", "A free film of a compound in the phase wurtzite (P6₃mc) with (0001) faces, 7 layers of cations thick, in a 2×2 cell, at its crystal's own lattice, with 3 × (OH⁻ added on the polarisation's positive face and H⁺ added on its negative one) in the cell, doped with 1 × (1 In for the host's cation) in the cell. What changes is the compound."], "method": "Plane-wave PAW DFT in VASP 6.6.1, with static nuclei and a 600 eV cutoff, on a neutral periodic film of Ga27InN28H6O3 with 14 Å of vacuum and a dipole correction. It was cut from the crystal's r²SCAN+rVV10 structure (indexed on a cell of 3.185, 3.185 and 5.188 Å at 90.0°, 90.0° and 120.0°), with a face of 6.369 × 6.369 Å at 60.0°. Energies are on a 3×3 k-mesh. Levels are on a 3×3 one with Γ, which can miss a band's edge, and so are HSE06's energies, as differences from r²SCAN+rVV10's. One-shot HSE06 is HSE06's energy and levels on r²SCAN+rVV10's orbitals, without self-consistency. There is no vibrational energy, substrate or electrode. The cell has 28 cation sites, 4 in each layer, so the dopants aren't dilute. At each depth the learned potential PET-MAD, with an electrostatic term of ours, searched their sites and surroundings, from the undoped film's r²SCAN+rVV10 structure. The dopants stay in the named layers of cations, or for an anion beside them, and anything that only balances their charge may lie about a layer further. The middle is only 3 layers under a face's, so it isn't the bulk. The faces' water and hydroxyls start as in the undoped film. Their protons may move, and their O may be replaced or taken, but they weren't otherwise searched again. A vacancy is the undoped film's site that ends empty, so one at an adsorbed water's or hydroxyl's place means that this has filled the vacancy in the lattice. r²SCAN+rVV10 relaxed the lowest few, with every atom free and steps from PET-MAD, and the other functionals' values are single points on the lowest that keeps the phase, or failing that the lowest. For the solution energy the undoped film takes up 1 cation of wurtzite InN and gives off 1 cation of wurtzite GaN. By our own mark, a doped film keeps its phase if the bonds of the half of its cations that lie furthest from the dopants are, as vectors, within 0.16 Å of the undoped film's on average.", "known_errors": ["r²SCAN+rVV10's segregation energies, against 4 estimated from annealed surfaces (Y in ZrO2 and Al2O3, Ca in MgO and Mg in Al2O3): 143% off on average (our mark is 50%), and 3 are too large in size; 4 of 4 have the right sign. This missed our marks. Their trends across dopants, and the solution energies, are unchecked.", "The crystals' ionisation energies in HSE06, one-shot or self-consistent, against 9 from photoemission on oxides and GaN: 7% off on average (our mark is 10%), and 3 are too large in size; the changes between them are 71% off (mark 50%), and 24 of 27 go the right way. This missed our marks.", "A search with twice the effort, from another seed, found a lower form, by over 0.05 eV a cell, in 3 of 35 of the dopants' depths that keep their phase. The largest gain was 1.05 eV a cell, or 70% of their mean solution energy.", "With hydrogen on the faces, the levels depend on which of several nearly tied arrangements is lowest. In 33 of our first 94 watered films with several forms, those within 0.1 eV of each other differed by over 0.5 eV in the vacuum's step, and by up to 1.9 eV, or 30% of an ionisation energy.", "In PBEsol, Quantum ESPRESSO's energies for each area differ from VASP's by 1.1% on average, in 82 of our bare films.", "On average over the 22 of our bare GaN films that had both, one-shot HSE06 differs from self-consistent HSE06 by 0.2% in the energy for each area, +0.15 eV (+2.4%) in the ionisation energy and -0.00 eV (-0.1%) in the gap.", "A dopant's own empty level may be further off. One-shot gaps are wider than self-consistent ones by 10% in TiO2, 32% in CeO2, and within 5% of them in our other compounds that had both.", "A doped film often has several nearly tied forms, and which is lowest can change the vacuum's step by 1 eV, or as much as its whole size."], "thickness_at_the_crystal's_density_nm": 1.82, "the_polarisation's_positive_face": "top", "segregation_energy_eV_per_In": {"about": "The film's energy with the dopants there, over that with them in its middle.", "in the top layer": {"r²SCAN+rVV10": -1.356, "r²SCAN": -1.355, "PBEsol": -1.225, "LDA": -1.25, "one-shot HSE06": -1.329, "methods_agree_on_the_sign": "yes"}, "in the bottom layer": {"r²SCAN+rVV10": 0.019, "r²SCAN": 0.018, "PBEsol": 0.012, "LDA": -0.008, "one-shot HSE06": 0.007, "methods_agree_on_the_sign": "too close to tell"}}, "about_the_edges": "Against the vacuum beside each face. The film's own edges are its last filled and first empty levels, wherever in the film they lie.", "the_undoped_film's_own_edges_eV": {"r²SCAN+rVV10": {"top": {"ionisation_energy": 5.13, "electron_affinity": 2.92}, "bottom": {"ionisation_energy": 4.17, "electron_affinity": 1.96}, "gap": 2.2}, "one-shot HSE06": {"top": {"ionisation_energy": 5.69, "electron_affinity": 2.62}, "bottom": {"ionisation_energy": 4.73, "electron_affinity": 1.66}, "gap": 3.07}}, "about_the_sites": "Coordinations are Hoppe's effective ones, with their weighted bond lengths, and charges are Bader's.", "with_the_dopants": {"in the top layer": {"search": "PET-MAD relaxed 350 starts, of which 0 left the phase, and r²SCAN+rVV10 relaxed 3. Of PET-MAD's starts, 2 came from the forms that like dopants or hosts take. The others ended +0.24 and +0.32 eV from this one.", "r²SCAN+rVV10_change_in_the_bonds_far_from_them_A": 0.0, "that_change_in_each_layer_from_the_top_A": [0.13, 0.03, 0.01, 0.0, 0.0, 0.0, 0.0], "solution_energy_eV_per_In": {"r²SCAN+rVV10": -0.849, "r²SCAN": -0.813, "PBEsol": -0.751, "LDA": -0.875, "one-shot HSE06": -0.807, "methods_agree_on_the_sign": "yes"}, "change_from_the_undoped_film_in_the_top's_vacuum_over_the_bottom's_eV": {"r²SCAN+rVV10": 0.11, "r²SCAN": 0.11, "PBEsol": 0.1, "LDA": 0.1}, "the_film's_own_edges_eV": {"r²SCAN+rVV10": {"top": {"ionisation_energy": 4.93, "electron_affinity": 3.01}, "bottom": {"ionisation_energy": 3.85, "electron_affinity": 1.94}, "gap": 1.92}, "one-shot HSE06": {"top": {"ionisation_energy": 5.56, "electron_affinity": 2.71}, "bottom": {"ionisation_energy": 4.48, "electron_affinity": 1.64}, "gap": 2.84}}, "r²SCAN+rVV10_sites": [{"what": "In", "depth_under_the_top_layer_A": -0.38, "coordination": 5.4, "bond_A": 2.218, "bader_charge_e": 1.8}]}, "in the middle": {"search": "PET-MAD relaxed 175 starts, of which 0 left the phase, and r²SCAN+rVV10 relaxed 1. Of PET-MAD's starts, 1 came from the forms that like dopants or hosts take.", "r²SCAN+rVV10_change_in_the_bonds_far_from_them_A": 0.01, "that_change_in_each_layer_from_the_top_A": [0.01, 0.02, 0.05, 0.09, 0.04, 0.01, 0.0], "solution_energy_eV_per_In": {"r²SCAN+rVV10": 0.507, "r²SCAN": 0.542, "PBEsol": 0.474, "LDA": 0.375, "one-shot HSE06": 0.522, "methods_agree_on_the_sign": "yes"}, "change_from_the_undoped_film_in_the_top's_vacuum_over_the_bottom's_eV": {"r²SCAN+rVV10": -0.11, "r²SCAN": -0.11, "PBEsol": -0.1, "LDA": -0.1}, "the_film's_own_edges_eV": {"r²SCAN+rVV10": {"top": {"ionisation_energy": 5.07, "electron_affinity": 2.95}, "bottom": {"ionisation_energy": 4.23, "electron_affinity": 2.1}, "gap": 2.12}, "one-shot HSE06": {"top": {"ionisation_energy": 5.63, "electron_affinity": 2.65}, "bottom": {"ionisation_energy": 4.78, "electron_affinity": 1.81}, "gap": 2.97}}, "r²SCAN+rVV10_sites": [{"what": "In", "depth_under_the_top_layer_A": 8.01, "coordination": 4.0, "bond_A": 2.09, "bader_charge_e": 1.56}]}, "in the bottom layer": {"search": "PET-MAD relaxed 351 starts, of which 0 left the phase, and r²SCAN+rVV10 relaxed 2. Of PET-MAD's starts, 3 came from the forms that like dopants or hosts take. The others ended +0.03 eV from this one.", "r²SCAN+rVV10_change_in_the_bonds_far_from_them_A": 0.0, "that_change_in_each_layer_from_the_top_A": [0.0, 0.0, 0.0, 0.0, 0.01, 0.03, 0.1], "solution_energy_eV_per_In": {"r²SCAN+rVV10": 0.526, "r²SCAN": 0.56, "PBEsol": 0.485, "LDA": 0.367, "one-shot HSE06": 0.529, "methods_agree_on_the_sign": "yes"}, "change_from_the_undoped_film_in_the_top's_vacuum_over_the_bottom's_eV": {"r²SCAN+rVV10": 0.03, "r²SCAN": 0.03, "PBEsol": 0.02, "LDA": 0.02}, "the_film's_own_edges_eV": {"r²SCAN+rVV10": {"top": {"ionisation_energy": 5.12, "electron_affinity": 2.99}, "bottom": {"ionisation_energy": 4.14, "electron_affinity": 2.01}, "gap": 2.13}, "one-shot HSE06": {"top": {"ionisation_energy": 5.69, "electron_affinity": 2.7}, "bottom": {"ionisation_energy": 4.7, "electron_affinity": 1.72}, "gap": 2.99}}, "r²SCAN+rVV10_sites": [{"what": "In", "depth_under_the_top_layer_A": 15.85, "coordination": 4.0, "bond_A": 2.084, "bader_charge_e": 1.58}]}}, "r²SCAN+rVV10_structure_with_the_dopants_in_the_top_layer": {"cell_A": [[6.369, 0.0, 0.0], [3.185, 5.516, 0.0], [0.0, 0.0, 33.5]], "fractional_positions": {"H": "0.8872 0.4993 0.7910; 0.7969 0.7865 0.7902; 0.0061 0.0578 0.7888; 0.3371 0.3312 0.2090; 0.8327 0.8358 0.2090; 0.8326 0.3311 0.2090", "N": "0.8776 0.6334 0.7732; 0.0055 0.0334 0.7588; 0.3447 0.3030 0.7076; 0.8399 0.3439 0.6970; 0.1711 0.6607 0.6272; 0.6667 0.1666 0.6253; 0.1745 0.1638 0.6247; 0.6716 0.6695 0.6235; 0.3349 0.8310 0.5479; 0.8367 0.3314 0.5478; 0.8384 0.8330 0.5477; 0.3360 0.3332 0.5476; 0.6688 0.6660 0.4705; 0.1691 0.1654 0.4704; 0.6688 0.1659 0.4703; 0.1690 0.6657 0.4701; 0.8348 0.3327 0.3930; 0.8346 0.8328 0.3930; 0.3351 0.3324 0.3929; 0.3351 0.8326 0.3927; 0.6677 0.1661 0.3155; 0.1670 0.6654 0.3154; 0.1670 0.1673 0.3154; 0.6690 0.6653 0.3153; 0.3335 0.3330 0.2395; 0.8343 0.8322 0.2395; 0.8343 0.3329 0.2395; 0.3340 0.8327 0.2376", "O": "0.5274 0.5013 0.7610; 0.8140 0.8449 0.7014; 0.3583 0.8304 0.6987", "In": "0.1700 0.6557 0.7400", "Ga": "0.6802 0.2036 0.7283; 0.6761 0.6439 0.7265; 0.1555 0.1526 0.7203; 0.3392 0.3260 0.6485; 0.8338 0.8351 0.6451; 0.3417 0.8291 0.6421; 0.8363 0.3356 0.6415; 0.1698 0.6632 0.5681; 0.6676 0.1659 0.5673; 0.1718 0.1654 0.5669; 0.6704 0.6672 0.5660; 0.8358 0.3319 0.4897; 0.3348 0.8320 0.4897; 0.8367 0.8327 0.4896; 0.3354 0.3330 0.4895; 0.6678 0.6662 0.4123; 0.6682 0.1660 0.4123; 0.1685 0.1654 0.4122; 0.1685 0.6661 0.4121; 0.8353 0.3336 0.3350; 0.8351 0.8309 0.3349; 0.3325 0.3335 0.3349; 0.3345 0.8327 0.3344; 0.6673 0.1661 0.2582; 0.1743 0.6730 0.2569; 0.1743 0.1521 0.2569; 0.6535 0.6730 0.2569"}}, "run_times": ["a crystal's r²SCAN+rVV10 relaxation in VASP, with steps from PET-MAD (4 atoms): 391 s on 8 vCPUs (AMD EPYC).", "a search of the faces with the learned potential PET-MAD, 4 runs (14 to 65 atoms): 59 to 517 s each on 16 vCPUs (AMD EPYC, Intel Xeon).", "a film's r²SCAN+rVV10 relaxation in VASP, with steps from PET-MAD, 11 runs (65 atoms): 822 to 1,522 s each on 32 vCPUs (AMD EPYC, Intel Xeon).", "a search of the dopants' sites with the learned potential PET-MAD, 10 runs (65 atoms): 67 to 141 s each on 32 vCPUs (AMD EPYC, Intel Xeon).", "a search of the dopants' sites with the learned potential PET-MAD, 3 runs (65 atoms): 18 to 57 s each on 8 vCPUs (AMD EPYC, Intel Xeon).", "a film's single points in VASP, in r²SCAN+rVV10, r²SCAN, PBEsol and the LDA, with Bader's charges by critic2, 4 runs (65 atoms): 1,255 to 2,115 s each on 32 vCPUs (AMD EPYC, Intel Xeon).", "a film's one-shot HSE06 single point in VASP, after one in r²SCAN+rVV10, 4 runs (65 atoms): 1,377 to 1,860 s each on 32 vCPUs (AMD EPYC).", "a crystal's single points in VASP, in r²SCAN+rVV10, r²SCAN, PBEsol and the LDA, with Bader's charges by critic2, 2 runs (4 to 16 atoms): 402 to 720 s each on 16 vCPUs (AMD EPYC).", "a crystal's one-shot HSE06 single point in VASP, after one in r²SCAN+rVV10 (16 atoms): 633 s on 16 vCPUs (AMD EPYC).", "a crystal's r²SCAN+rVV10 relaxation in VASP, with steps from PET-MAD (4 atoms): 1,957 s on 16 vCPUs (AMD EPYC).", "a crystal's one-shot HSE06 single point in VASP, after one in r²SCAN+rVV10, 2 runs (4 atoms): 320 to 499 s each on 8 vCPUs (AMD EPYC, Intel Xeon).", "a crystal's single points in VASP, in r²SCAN+rVV10, r²SCAN, PBEsol and the LDA, with Bader's charges by critic2 (4 atoms): 286 s on 8 vCPUs (AMD EPYC)."]}